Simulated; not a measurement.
{"formula": "SnAs", "space_group": "Fm-3m", "property": "pair of antisites", "of": {"defect": "As and Sn on each other's sites", "charge": 0}, "method": {"name": "r²SCAN supercell, relaxed in a fixed cell", "program": "dft", "known_error": "It wasn't checked against measurement; in our tests larger cells changed it by up to 0.52 eV, and may change it by more where the two atoms aren't neighbours or leave their sites."}, "notes": ["Two nearby atoms of unlike elements, from among As and Sn, were exchanged in a supercell of 54 atoms that repeats every 12.2 Å, and all atoms were relaxed in the fixed cell.", "The values leave out spin–orbit coupling.", "The remaining notes are on the crystal's structure and ground state.", "A real form can lie above another if it is made at high pressure or temperature. DFT can also misrank two forms, as r²SCAN puts rutile above anatase, and hcp Co above bcc."], "structure": {"cell": {"a": 5.75}, "sites": [["Sn", "4a", 0, 0, 0], ["As", "4b", 0.5, 0.5, 0.5]], "relaxed_in": "r²SCAN", "starting_structure": "a calculated one from the Materials Project"}, "values": {"energy_to_exchange_two_nearby_atoms_eV": 1.09}, "ground_state": {"method": "r²SCAN", "program": "dft", "energy_above_hull_meV_per_atom": 29, "magnetic_order": "none"}, "notes_on_the_results": {"notes": ["The pair is As–Sn (2.87 Å), whose exchange takes 1.09 eV.", "The mean distance to the atoms that were nearest to each site goes from 2.87 to 2.94 Å with Sn on As's site (5 Sn and 1 As, which end at 2.75 to 3.08 Å) and from 2.87 to 2.81 Å with As on Sn's site (1 Sn and 5 As, which end at 2.75 to 2.91 Å).", "The final run's finer k-points lowered the swap's energy by 0.30 eV, which is included. A learned potential (PET-OMat) gave DFT its first guess, and found no other low minimum by pushing the atoms around this pair, leaving aside any in which it goes back.", "The remaining notes are on the crystal's structure and ground state.", "The crystal lies 29 meV per atom above another structure of this formula, one built by analogy with a form of GeAs, in space group C2/m."]}, "run_times": {"this_property": ["The learned potential PET-OMat, relaxations of a supercell with an antisite pair (54 atoms, 1 defect position): 19 s on 16 vCPUs (Intel Xeon).", "r²SCAN relaxation in a fixed cell, 2 runs (54 atoms, 16 k-points): 28 s (4 steps) and 37 s (5 steps) on 16 vCPUs (AMD EPYC).", "r²SCAN single point, 2 runs (2 atoms): 3 s (432 k-points) and 4 s (15×15×15 k-mesh) on 4 vCPUs (AMD EPYC).", "r²SCAN single point (54 atoms, 5×5×5 k-mesh): 82 s on 16 vCPUs (AMD EPYC).", "Together these used 45 vCPU-minutes.", "Its runs, timed or not, include those on the perfect crystal."]}}